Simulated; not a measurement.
{"formula": "CsAg3HfS4", "space_group": "P-43m", "property": "Bader charges", "method": {"name": "r²SCAN+rVV10, with Bader's analysis of the density", "program": "our DFT code", "known_error": "In our tests on over 100 crystals, our DFT code's and VASP's mean charges of an element differed by 0.01 e in the median, and by about 0.3 e at most, in perchlorates, where our DFT code's match a calculation with all the electrons."}, "notes": ["A Bader charge is not an oxidation state: in a salt it's usually smaller, and in an alloy it also counts how the atoms share the space.", "Our own script averages the atoms' charges, and gives any maximum of the density on a bond between two like atoms of a non-metal or metalloid to those atoms.", "The values leave out spin–orbit coupling.", "The remaining notes are on the crystal's structure and ground state.", "r²SCAN+rVV10 puts Cu's and Ag's filled d levels too high, so such a compound's gap is typically 0.6 to 1.1 eV too narrow, and can close."], "structure": {"cell": {"a": 6.39}, "sites": [["Cs", "1a", 0, 0, 0], ["Ag", "3c", 0, 0.5, 0.5], ["Hf", "1b", 0.5, 0.5, 0.5], ["S", "4e", 0.2858, 0.2858, 0.2858]], "relaxed_in": "r²SCAN+rVV10", "starting_structure": "a calculated one from the Open Quantum Materials Database"}, "values": {"mean_charges_e": {"Cs": 0.83, "Ag": 0.37, "Hf": 2.04, "S": -1.0}, "mean_basin_volumes_Å3": {"Cs": 40.1, "Ag": 26.1, "Hf": 13.7, "S": 31.2}}, "ground_state": {"method": "r²SCAN+rVV10", "program": "our DFT code", "energy_above_hull_meV_per_atom": 110, "magnetic_order": "none"}, "run_times": {"this_property": ["Our DFT code, r²SCAN+rVV10 single point with Bader charges (9 atoms, 128 k-points): 10 s on 4 vCPUs (AMD EPYC)."]}}